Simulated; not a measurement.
{"formula": "La3AgSn3", "space_group": "C2/m", "property": "plasma frequency and Fermi velocity", "method": {"name": "r²SCAN", "program": "The DFT code and BoltzTraP2 26.3.1", "known_error": "In our tests on 28 metals, its plasma frequencies missed the measured ones by 13% in the median and were mostly too high, most of all in the magnets Fe and FeSn, at 1.7 and 2.6 times the measured."}, "notes": ["BoltzTraP2 interpolated the bands from 1009 irreducible k-points. The sums over the Fermi surface are at 300 K, without spin–orbit coupling. The plasma frequency is Drude's, unscreened. All electrons are taken to have one mean free path λ, which isn't calculated. Correlations that make electrons heavier are left out."], "values": {"plasma_frequency_eV": 1.54, "rms_fermi_velocity_1e5_m_per_s": 2.56, "resistivity_times_mean_free_path_1e-16_ohm_m2": 58.3, "lowest_plasma_frequency_eV": 1.39, "highest_plasma_frequency_eV": 1.77, "resistivity_times_mean_free_path_along_best_axis_1e-16_ohm_m2": 46.4, "resistivity_times_mean_free_path_along_worst_axis_1e-16_ohm_m2": 72.7}, "structure": {"cell": {"a": 11.848, "b": 4.803, "c": 15.598, "beta": 110.05}, "sites": [["La", "4i", 0.0394, 0, 0.3846], ["La", "4i", 0.0968, 0, 0.9223], ["La", "4i", 0.2432, 0, 0.2259], ["Ag", "4i", 0.2588, 0, 0.6053], ["Sn", "4i", 0.3668, 0, 0.4529], ["Sn", "4i", 0.3733, 0, 0.9239], ["Sn", "4i", 0.4679, 0, 0.7666]], "relaxed_in": "r²SCAN", "starting_structure": "a calculated one from the Alexandria database"}, "ground_state": {"method": "r²SCAN", "program": "dft", "energy_above_hull_meV_per_atom": 27, "magnetic_order": "none"}, "notes_on_the_results": {"notes": ["The plasma frequency is 1.77 eV at 16° from c, 1.43 along b and 1.39 at 16° from the normal to the bc plane, with a root mean square of 1.54. On their own k-mesh, these sums have 0.41 states per eV and atom at the Fermi level.", "The resistivity times λ is 46.4 × 10⁻¹⁶ Ω m² at 16° from c, 61.9 along b and 72.7 at 16° from the normal to the bc plane, with a harmonic mean of 58.3."]}, "run_times": {"this_property": ["r²SCAN single point with band energies, 7 runs (14 atoms, 120 k-points): from 21 s (bands at 61 k-points) to 1.8 min (bands at 1,009 k-points) on 16 vCPUs (AMD EPYC), summing to 7.4 min.", "BoltzTraP2, band interpolation and Boltzmann transport, 4 runs (14 atoms, 8 bands): from 2 s (61 irreducible k-points) to 6 s (1,009 irreducible k-points) on 4 vCPUs (AMD EPYC), summing to 13 s.", "Together these used 2.0 vCPU-hours."]}}